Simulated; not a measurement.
{"formula": "MgHgSn2As4", "space_group": "I-4", "property": "point defect", "of": {"defect": "Mn on Sn's site", "site": ["Sn", "2b", 0, 0, 0.5]}, "method": {"name": "HSE06 supercell at one k-point, with the atoms held where r²SCAN+rVV10 left them after a search in PBEsol, and corrected for its size", "program": "VASP 6.6.1, with our DFT code for the band gap and the permittivities, our DFT code for the step to the valence-band top, and pydefect 0.10.1 for the correction", "known_error": "Twelve levels of V to Ni in five semiconductors, none an oxide or halide, lay 0.2 eV too near the valence band on average and up to 0.75. Any check of this hybrid's levels against measurement, here or in the notes, used r²SCAN's step from the supercell's highest filled level to the valence-band top. None was repeated with the hybrid's own step, which is used here. That step is calculated in our DFT code, and is taken to be the same in VASP."}, "notes": ["Charges from +3 to −3 were calculated, in a supercell of 48 atoms whose images lie 11.3 Å apart. There, at one mean-value k-point, away from Γ, VASP relaxed 40 defect structures with PBEsol, and then, with r²SCAN+rVV10, the best at each charge that the defect held. A relaxation stops, often at its first step in the second functional, once it is predicted to gain under 4 meV more in the first or 8 meV in the second, and that gain is counted. One that runs out of steps may have up to 50 meV left. The size correction (after Kumagai and Oba) uses a static permittivity of 15.8 to 17.1 by axis, from our DFT code's perturbation theory with r²SCAN. That functional gives this crystal a direct gap of only 0.19 eV, so the permittivity is a rough one, from a coarse k-mesh that avoids the points of high symmetry. Of two sites it is on the one that is lowest at a charge of +3, by 0.02 eV in PBEsol. Its other charges were started only there, and on another site its levels may differ.", "Where Mn has a partly filled d or f shell, its levels are less sure, since its structures and spins come from semilocal functionals, and a hybrid too can misplace such a shell.", "Only the nearest neighbours are listed, so longer bonds may be left out.", "The remaining notes are on the crystal's structure and ground state.", "The ground state's two gaps alone don't show whether spin–orbit coupling has inverted the bands."], "caution": "Some of these results are doubtful; see the notes after them.", "values": {"host_band_gap_eV": 0.46, "stable_charges": [0, -1], "transition_levels": [{"charges": "0/-1", "above_valence_band_eV": null, "below_conduction_band_eV": null}]}, "structure": {"cell": {"a": 6.095, "c": 11.921}, "sites": [["Mg", "2a", 0, 0, 0], ["Hg", "2c", 0, 0.5, 0.25], ["Sn", "2b", 0, 0, 0.5], ["Sn", "2d", 0, 0.5, 0.75], ["As", "8g", 0.2467, 0.2518, 0.8766]], "relaxed_in": "r²SCAN+rVV10", "starting_structure": "a calculated one from the Open Quantum Materials Database"}, "ground_state": {"method": "r²SCAN+rVV10", "program": "our DFT code", "energy_above_hull_meV_per_atom": 13, "magnetic_order": "none"}, "notes_on_the_results": {"notes": ["VASP then ran HSE06 on five of the defect's structures and on the perfect cell, with the atoms held. Those are the states that were stable in r²SCAN or might become so, with any other spin that lay lowest in PBEsol but that neither of the two could hold, and the hybrid hasn't tested any other charge. The valence-band top is the perfect cell's highest level, moved by HSE06's own step from its k-point to the true top, and the gap of 0.5 eV is HSE06's by our DFT code. These values leave out spin–orbit coupling, which narrows the ground state's gap by 0.09 eV. The step from the perfect cell's highest filled level to the valence-band top is 0.23 eV, by two HSE06 runs in our DFT code on r²SCAN+rVV10's structures: the perfect supercell at its one k-point, and the crystal's own cell on a k-mesh. Having only one k-point shifts that level, usually downwards through the exact exchange, and counting the step from it cancels that error.", "A carrier is widely spread in the hybrid. In so small a cell its exchange with itself and the size correction then make its level too deep, so that isn't settled. In our tests such acceptors came out 0.15 to 0.35 eV deeper than measured.", "As the Fermi level rises through the gap, the defect's charge goes from 0 to −1. (0/−1) isn't settled, and came out 0.21 eV above the valence-band top and 0.25 eV below the conduction-band bottom. No positive state was found to be stable in the gap (though the crossing (+1/0) lies only 0.21 eV inside the valence band).", "Counting from the valence-band top, the study from r²SCAN+rVV10's energies, in the same gap, has (0/−1) at 0.04 eV.", "At a charge of 0, with three unpaired electrons and 81% of the atoms' spin on one Mn, it has 4 As at 2.44 Å, where Sn had 4 As at 2.61 Å. At a charge of −1, with four unpaired electrons and 89% of the atoms' spin on one Mn, it has 4 As at 2.45 Å, where Sn had 4 As at 2.61 Å.", "In HSE06 some of the charge is in a band at a charge of +3, so that state is left out.", "At a charge of 0 a carrier has a wide orbital, which in so small a cell gains up to 0.10 eV too much by exchange with itself, so it may be bound that much less.", "The remaining notes are on the crystal's structure and ground state.", "In r²SCAN+rVV10, a gap as narrow as this crystal's is often half the real one, or less."]}, "run_times": {"this_property": ["Our DFT code, r²SCAN single point, 2 runs (8 atoms): 10 s (4×4×4 k-mesh) and 21 s (200 k-points) on 4 vCPUs (Intel Xeon Platinum 8259CL).", "Our DFT code, r²SCAN single point with band energies, 3 runs (8 atoms, 5×5×5 k-mesh): from 15 s (bands at 3 k-points) to 30 s (bands at 97 k-points) on 4 vCPUs (Intel Xeon), summing to 62 s.", "Our DFT code, HSE06 single point (8 atoms, 75 k-points): 71 s on 16 vCPUs (AMD EPYC).", "Our DFT code, HSE06 single point with band energies (8 atoms, 75 k-points, bands at 3 k-points): 2.0 min on 16 vCPUs (AMD EPYC).", "Our DFT code, r²SCAN single point with band energies (8 atoms, 75 k-points, bands at 4 k-points): 12 s on 4 vCPUs (AMD EPYC).", "Our DFT code, r²SCAN DFPT permittivity and Born charges with their ground state (8 atoms, 4×4×4 k-mesh): 3.4 min on 16 vCPUs (AMD EPYC).", "Our DFT code, r²SCAN DFPT Γ-point phonons with their ground state (8 atoms, 4×4×4 k-mesh): 11 min on 16 vCPUs (AMD EPYC).", "pydefect, finite-size charge corrections, 45 runs: 2 to 3 s each on 4 vCPUs, summing to 1.8 min.", "Our DFT code, HSE06 single point of the perfect supercell for the step to the valence-band top (48 atoms, 1 k-point): 13 s on 16 vCPUs (Intel Xeon).", "Our DFT code, HSE06 single point with band edges for the step to the valence-band top (8 atoms, 125 k-points): 16 s on 16 vCPUs (Intel Xeon).", "Its runs, timed or not, include those on the perfect crystal, and the semilocal search for the defect's structures."]}}